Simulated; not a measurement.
{"formula": "Ba3ZnFe2O9", "space_group": "P-3m1", "property": "magnetocrystalline anisotropy and orbital moments", "method": {"name": "r²SCAN with spin–orbit coupling, by second variation with a local stand-in for r²SCAN's exchange–correlation kernel in the spins' response", "program": "dft", "known_error": "On 20 ferromagnetic metals in our tests, given their measured structures and orders, it had the measured easy direction for 15 and the anisotropy constant within a factor of two for 10, but another order can reverse its sign."}, "notes": ["The finest k-mesh has 2,304 points, with 110 empty bands and a smearing of 0.1 eV.", "An element's sites are numbered as they come in the structure.", "The remaining notes are on the crystal's structure and ground state.", "r²SCAN+U can choose the wrong magnetic order, or give one to a crystal that really has none."], "caution": "The crystal's structure or ground state is in some doubt; see the notes after the results.", "structure": {"cell": {"a": 5.614, "c": 6.894}, "sites": [["Ba", "1a", 0, 0, 0], ["Ba", "2d", "1/3", "2/3", 0.3326], ["Zn", "1b", 0, 0, 0.5], ["Fe", "2d", "1/3", "2/3", 0.8293], ["O", "3e", 0.5, 0, 0], ["O", "6i", 0.1743, 0.8257, 0.6777]], "relaxed_in": "r²SCAN+U (U = 2.5 eV on Fe)", "starting_structure": "a calculated one from the Alexandria database"}, "values": {"anisotropy_constant_MJ_per_m3": null}, "ground_state": {"method": "r²SCAN+U", "program": "dft", "energy_above_hull_meV_per_atom": 84, "magnetic_order": "ferromagnetic"}, "notes_on_the_results": {"notes": ["None of the figures below is given as a value, since it is an oxide or a halide that comes out as a metal, which is often false and then spoils the anisotropy.", "Spin–orbit coupling is added to the collinear state by second variation. In r²SCAN the spin moments within atomic spheres are Zn −0.04, Fe 2.62, O1 0.09 μB. This calculation leaves out the U, so its moments and gap differ from the ground state's. The net spin moment gives μ₀M = 0.39 T.", "The easy axis comes out as c. Spins at right angles to it, along a, cost 0.0372 meV per magnetic atom more, so K = 0.063 MJ/m³, to within about 0.001 from the k-points and their smearing.", "Orbital moments within atomic spheres, in second variation, with the spins along c and then along a, and positive where parallel to the atom's spin: Zn 0.003 and 0.003; Fe 0.007 and 0.008; O1 0.003 and 0.002 μB.", "The remaining notes are on the crystal's structure and ground state.", "The crystal comes out as a metal with its U, which suits insulators: a U favours moments, and an order of charges or orbitals that would open a gap can be missed."]}, "run_times": {"this_property": ["r²SCAN single point with force-theorem magnetic anisotropy, 2 runs (15 atoms, 288 k-points, spin-polarised): 42 s and 90 s (2,304-point k-mesh for the non-self-consistent bands) on 16 vCPUs (AMD EPYC).", "pymatgen, Ewald sums of magnetic dipoles: 1 s on 4 vCPUs (AMD EPYC).", "Together these used 35 vCPU-minutes."]}}